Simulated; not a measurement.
{"formula": "RbAuCl2", "space_group": "R-3m", "property": "spin–orbit splittings at the band edges", "method": {"name": "r²SCAN with spin–orbit coupling", "program": "dft", "known_error": "In our tests on 11 semiconductors with no atom heavier than tellurium, r²SCAN's split-off energies were typically 5% under the measured ones (in Carrier and Wei, arXiv:cond-mat/0403409), while its gaps are usually too narrow, and its spin splittings have had only one test against measurement (Sakano et al., arXiv:1205.3005)."}, "notes": ["The bands, and so the gap, were made self-consistent with spin–orbit coupling, with no atom moved.", "The crystal has an inversion, which with time reversal keeps every level twofold, so no band's spins are split.", "Coordinates of k are in the reciprocal axes of the conventional cell.", "The remaining notes are on the crystal's structure and ground state.", "In our tests on compounds of Rh, Ir, Pd, Pt or Au with oxygen or a halogen, the gap in r²SCAN+rVV10 was typically 30 to 50% narrower than HSE06's, which may itself be too wide.", "With spin–orbit coupling a gap in r²SCAN+rVV10 is usually too narrow, so it needn't be nearer the real one than the gap without."], "structure": {"cell": {"a": 5.136, "c": 21.629}, "sites": [["Rb", "3a", 0, 0, 0], ["Au", "3b", 0, 0, 0.5], ["Cl", "6c", 0, 0, 0.3952]], "relaxed_in": "r²SCAN+rVV10", "starting_structure": "a calculated one from the Alexandria database"}, "values": {"r²SCAN_gap_without_the_coupling_eV": 3.99, "r²SCAN_gap_with_the_coupling_eV": 3.71, "valence_top_at": "zone-boundary point k = (0, 0, 1.5)", "conduction_bottom_at": "Γ", "valence_spin_splitting_meV": 0, "valence_spin_splitting_coefficient_α_eV_Å": 0, "conduction_spin_splitting_meV": 0, "conduction_spin_splitting_coefficient_α_eV_Å": 0}, "ground_state": {"method": "r²SCAN+rVV10", "program": "dft", "energy_above_hull_meV_per_atom": 136, "magnetic_order": "none"}, "notes_on_the_results": {"notes": ["Without the coupling, neither edge is a threefold level that lies clear of the other bands, so no split-off energy is given."]}, "run_times": {"this_property": ["r²SCAN single point, 2 runs (4 atoms): 9 s (108 k-points) and 15 s (256 k-points) on 4 vCPUs (Intel Xeon).", "r²SCAN single point with band energies, 2 runs (4 atoms, 108 k-points): 11 s (bands at 17 k-points) and 14 s (bands at 50 k-points) on 4 vCPUs (Intel Xeon).", "r²SCAN+SOC single point with band energies (4 atoms, 108 k-points, with a search for the band edges over many further k-points): 10 s on 16 vCPUs (Intel Xeon).", "Together these used 5.9 vCPU-minutes."]}}